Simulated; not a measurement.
{"material": "KTaO₃/Sr₀.₅Ca₀.₅ZrO₃ on Ca₀.₅Pb₀.₅ZrO₃(001)", "family": "junctions of perovskite oxides", "design": {"substrate": "Ca0.5Pb0.5ZrO3", "face": "001", "first": "KTaO3", "second": "Sr0.5Ca0.5ZrO3"}, "junction": "KTaO₃/Sr₀.₅Ca₀.₅ZrO₃ on Ca₀.₅Pb₀.₅ZrO₃(001)", "structure": "perovskite", "substrate": "Ca₀.₅Pb₀.₅ZrO₃", "face": "(001)", "method": {"program": "dft", "version": "0.2.0 for most permittivities and relaxations of superlattices", "settings": "PAW at 520 eV. Each layer is relaxed in r²SCAN as a strained bulk crystal. Its band edges are those of a dielectric-dependent hybrid, which is PBE0 with its share of exact exchange set once to the inverse of the layer's electronic permittivity in r²SCAN. r²SCAN adds the shifts from a finer k-mesh and from spin–orbit coupling. The potentials at the atoms of an r²SCAN superlattice line up the two layers, whose middles are held while the interfaces relax, and the barriers are the mean of its two interfaces'."}, "check_against_measurements": {"summary": "The barrier for holes was compared with five measured junctions (Schafranek et al., 2011; Treske et al., 2015; Baniecki et al., 2017; Kim et al., 2019; Hoffmann et al., 2026), which are too few for a verdict. Two of the five are photoemission values that their authors think 0.3 and 0.4 eV too small, and two more junctions were left out since laboratories disagree. Its mean error was 0.58 eV in a value, more than the measured values' mean size of 0.34 eV, and 0.43 eV in a change between two junctions, which beats predicting no change (0.73 eV) only through one of the five. Two barriers calculated as 1.1 eV were measured as 0.16 and 0.30 eV, and one calculated as −0.54 eV as 0.15 eV. HSE06, which hadn't been chosen beforehand, did better on the same five, with 0.37 eV in a value and 0.16 eV in a change. The barrier for electrons did worse than predicting no change, with a mean error of 1.2 eV on six junctions, whose values were derived from valence offsets and gaps, or from tunnelling fits that their authors call underestimates (Kim et al., 2017 and 2019; Cho et al., 2021). Alloys and the gaps are unchecked.", "properties": {"barrier for holes": {"bar": "missed, with too few cases, an error in a change of 0.43 eV, against a bar of 0.35 and 0.73 for predicting no change, and an error in a value of 0.58 eV, against a bar of 0.17", "least_change_taken_as_resolved": "0.75 eV"}}, "failed": {"barrier for electrons": "an error in a change of 0.83 eV, against a bar of 0.13 and 0.27 for predicting no change"}}, "warnings": "An alloy is one small ordered cell, the interfaces are undoped, and the atoms don't vibrate. Whether a layer could be grown, or would relax its strain, separate or take another structure, is untested. Each bulk layer keeps a centre of inversion, so a ferroelectric is calculated unpolarised. The superlattice's free planes can polarise. In five junctions with a titanate, barring their moves in the plane changed the r²SCAN line-up by up to 0.05 eV. Relaxed in the DFT code's r²SCAN, eleven alloys' lattice constants lay from 0.1% below to 0.8% above the interpolated ones, so an alloy's strains can be out by that much. Two B cations in equal amounts are in rock-salt order, whose gap may be far from a random alloy's. The layers share an AO plane at one interface and a BO₂ plane at the other, and the barriers are the mean of the two. Those planes leave no charge even where the cations' valences differ, so any electron gas is left out.", "definitions": "The barrier for electrons is the second layer's conduction edge less the first's, and that for holes is the first's valence edge less the second's. Of the four methods, the last is the result, and the only one that the check against measurements speaks of. The substrate only sets the lattice in the plane. Strain is positive under tension, against a lattice that in an alloy is interpolated linearly between calculated ones.", "barriers_from_the_first_layer_into_the_second_eV": {"r²SCAN": {"electrons": 1.603, "holes": 0.281}, "HSE06": {"electrons": 1.653, "holes": 0.333}, "dielectric-dependent hybrid": {"electrons": 1.748, "holes": 0.528}, "that hybrid with spin–orbit coupling": {"electrons": 1.885, "holes": 0.503}}, "calculated_alignment": "straddling (type I)", "layers": [{"material": "KTaO₃", "is_an_ordered_model_of_an_alloy": false, "strains_along_the_cell_vectors_in_the_plane_percent": [2.04, 2.04], "principal_strains_in_the_plane_percent": [2.04, 2.04], "strain_along_the_growth_percent": -0.7, "mean_bonds_A": {"Ta–O": 2.018}, "mean_B_O_B_angles_degrees": {"in the plane": 180.0, "across the plane": 179.9}, "electronic_permittivity_r2scan": 4.98, "share_of_exact_exchange": 0.201, "orbitals_of_the_edges_r2scan": {"valence": {"O 2p": 1.0}, "conduction": {"Ta 5d": 1.0}}, "gap_eV": {"r²SCAN": 2.479, "HSE06": 3.421, "dielectric-dependent hybrid": 3.74, "that hybrid with spin–orbit coupling": 3.605}, "structure_before_relaxing_A": {"symbols": ["O", "O", "O", "O", "O", "O", "O", "O", "O", "O", "O", "O", "Ta", "Ta", "Ta", "Ta", "K", "K", "K", "K"], "cell": [[5.758, 0.0, 0.0], [0.0, 5.758, 0.0], [0.0, 0.0, 7.883987]], "positions": [[1.29555, 1.58345, -0.19711], [4.17455, 1.29555, 0.19711], [1.58345, 4.46245, -0.19711], [4.46245, 4.17455, 0.19711], [0.287885, 0.0, 1.970997], [2.591115, 2.879, 1.970997], [1.29555, 1.58345, 4.139103], [4.17455, 1.29555, 3.744884], [1.58345, 4.46245, 4.139103], [4.46245, 4.17455, 3.744884], [-0.287885, 0.0, 5.912991], [3.166885, 2.879, 5.912991], [0.0, 0.0, 0.0], [2.879, 2.879, 0.0], [0.0, 0.0, 3.941994], [2.879, 2.879, 3.941994], [2.879, 0.0, 1.970997], [0.0, 2.879, 1.970997], [2.879, 0.0, 5.912991], [0.0, 2.879, 5.912991]]}, "structure_after_relaxing_A": {"symbols": ["O", "O", "O", "O", "O", "O", "O", "O", "O", "O", "O", "O", "Ta", "Ta", "Ta", "Ta", "K", "K", "K", "K"], "cell": [[5.758, 0.0, 0.0], [0.0, 5.758, 0.0], [0.0, 0.0, 7.924382]], "positions": [[1.439223, 1.439776, 7.92392], [4.318223, 1.439224, 0.000463], [1.439777, 4.318776, 7.92392], [4.318777, 4.318224, 0.000463], [0.000833, -0.000536, 1.981096], [2.878167, 2.878464, 1.981096], [1.439223, 1.439776, 3.962654], [4.318223, 1.439224, 3.961729], [1.439777, 4.318776, 3.962654], [4.318777, 4.318224, 3.961729], [5.757167, 0.000536, 5.943287], [2.879833, 2.879536, 5.943287], [0.0, -0.0, -0.0], [2.879, 2.879, -0.0], [0.0, -0.0, 3.962191], [2.879, 2.879, 3.962191], [2.879104, -0.001029, 1.981096], [-0.000104, 2.877971, 1.981096], [2.878896, 0.001029, 5.943287], [0.000104, 2.880029, 5.943287]]}}, {"material": "Sr₀.₅Ca₀.₅ZrO₃", "is_an_ordered_model_of_an_alloy": true, "strains_along_the_cell_vectors_in_the_plane_percent": [0.28, 0.28], "principal_strains_in_the_plane_percent": [0.28, 0.28], "strain_along_the_growth_percent": 0.0, "mean_bonds_A": {"Zr–O": 2.103}, "mean_B_O_B_angles_degrees": {"in the plane": 150.9, "across the plane": 150.0}, "electronic_permittivity_r2scan": 4.26, "share_of_exact_exchange": 0.235, "orbitals_of_the_edges_r2scan": {"valence": {"O 2p": 0.975, "Ca 4s": 0.006}, "conduction": {"O 2p": 0.03, "Zr 4d": 0.969}}, "gap_eV": {"r²SCAN": 4.363, "HSE06": 5.407, "dielectric-dependent hybrid": 6.017, "that hybrid with spin–orbit coupling": 5.993}, "structure_before_relaxing_A": {"symbols": ["O", "O", "O", "O", "O", "O", "O", "O", "O", "O", "O", "O", "Zr", "Zr", "Zr", "Zr", "Sr", "Ca", "Sr", "Ca"], "cell": [[5.758, 0.0, 0.0], [0.0, 5.758, 0.0], [0.0, 0.0, 8.106454]], "positions": [[1.29555, 1.58345, -0.202672], [4.17455, 1.29555, 0.202672], [1.58345, 4.46245, -0.202672], [4.46245, 4.17455, 0.202672], [0.287885, 0.0, 2.026614], [2.591115, 2.879, 2.026614], [1.29555, 1.58345, 4.255899], [4.17455, 1.29555, 3.850556], [1.58345, 4.46245, 4.255899], [4.46245, 4.17455, 3.850556], [-0.287885, 0.0, 6.079841], [3.166885, 2.879, 6.079841], [0.0, 0.0, 0.0], [2.879, 2.879, 0.0], [0.0, 0.0, 4.053227], [2.879, 2.879, 4.053227], [2.879, 0.0, 2.026614], [0.0, 2.879, 2.026614], [2.879, 0.0, 6.079841], [0.0, 2.879, 6.079841]]}, "structure_after_relaxing_A": {"symbols": ["O", "O", "O", "O", "O", "O", "O", "O", "O", "O", "O", "O", "Zr", "Zr", "Zr", "Zr", "Sr", "Ca", "Sr", "Ca"], "cell": [[5.758, 0.0, 0.0], [0.0, 5.758, 0.0], [0.0, 0.0, 8.120282]], "positions": [[1.168202, 1.712407, 7.676121], [4.057581, 1.179602, 0.294302], [1.700419, 4.578398, 7.82598], [4.589798, 4.045593, 0.444161], [0.44851, 0.277923, 2.03007], [2.320734, 2.932014, 2.03007], [1.168202, 1.712407, 4.504302], [4.057581, 1.179602, 3.765839], [1.700419, 4.578398, 4.354443], [4.589798, 4.045593, 3.61598], [5.30949, -0.277923, 6.090211], [3.437266, 2.825986, 6.090211], [0.0, 0.0, -0.0], [2.879, 2.879, -0.0], [0.0, 0.0, 4.060141], [2.879, 2.879, 4.060141], [2.913647, -0.205364, 2.03007], [-0.033334, 2.663986, 2.03007], [2.844353, 0.205364, 6.090211], [0.033334, 3.094014, 6.090211]]}}], "superlattice": {"thicknesses_A": {"KTaO₃": 21.8, "Sr₀.₅Ca₀.₅ZrO₃": 26.4}, "atoms_held": [1, 3, 6, 8, 11, 14, 17, 20, 23, 26, 29, 31, 34, 36, 39, 42, 45, 48, 51, 53, 56, 59, 63, 66, 70, 73, 76, 79, 82, 85, 89, 92, 95, 98, 102, 105, 108, 111, 115, 118], "structure_before_relaxing_A": {"symbols": ["O", "O", "O", "O", "O", "O", "O", "O", "O", "O", "O", "O", "O", "O", "O", "O", "O", "O", "O", "O", "O", "O", "O", "O", "O", "O", "O", "O", "O", "O", "O", "O", "O", "Ta", "Ta", "Ta", "Ta", "Ta", "Ta", "Ta", "Ta", "Ta", "Ta", "Ta", "K", "K", "K", "K", "K", "K", "K", "K", "K", "K", "K", "O", "O", "O", "O", "O", "O", "O", "O", "O", "O", "O", "O", "O", "O", "O", "O", "O", "O", "O", "O", "O", "O", "O", "O", "O", "O", "O", "O", "O", "O", "O", "O", "O", "O", "O", "O", "O", "O", "O", "Zr", "Zr", "Zr", "Zr", "Zr", "Zr", "Zr", "Zr", "Zr", "Zr", "Zr", "Zr", "Zr", "Sr", "Sr", "Sr", "Ca", "Ca", "Ca", "Sr", "Sr", "Sr", "Sr", "Ca", "Ca", "Ca"], "cell": [[5.758, 0.0, 0.0], [0.0, 5.758, 0.0], [0.0, 0.0, 48.182967]], "positions": [[1.439223, 1.439776, 48.182505], [1.439223, 1.439776, 7.92392], [1.439223, 1.439776, 15.848302], [4.318223, 1.439224, 7.924845], [4.318223, 1.439224, 15.849227], [1.439777, 4.318776, 48.182505], [1.439777, 4.318776, 7.92392], [1.439777, 4.318776, 15.848302], [4.318777, 4.318224, 7.924845], [4.318777, 4.318224, 15.849227], [0.000833, 5.757464, 1.981096], [0.000833, 5.757464, 9.905478], [0.000833, 5.757464, 17.82986], [2.878167, 2.878464, 1.981096], [2.878167, 2.878464, 9.905478], [2.878167, 2.878464, 17.82986], [1.439223, 1.439776, 3.962654], [1.439223, 1.439776, 11.887036], [1.439223, 1.439776, 19.811418], [4.318223, 1.439224, 3.961729], [4.318223, 1.439224, 11.886111], [4.318223, 1.439224, 19.810493], [1.439777, 4.318776, 3.962654], [1.439777, 4.318776, 11.887036], [1.439777, 4.318776, 19.811418], [4.318777, 4.318224, 3.961729], [4.318777, 4.318224, 11.886111], [4.318777, 4.318224, 19.810493], [5.757167, 0.000536, 5.943287], [5.757167, 0.000536, 13.867669], [2.879833, 2.879536, 5.943287], [2.879833, 2.879536, 13.867669], [2.879833, 2.879536, 21.792051], [0.0, 0.0, -0.0], [0.0, 0.0, 7.924382], [0.0, 0.0, 15.848764], [2.879, 2.879, 7.924382], [2.879, 2.879, 15.848764], [0.0, 0.0, 3.962191], [0.0, 0.0, 11.886573], [0.0, 0.0, 19.810955], [2.879, 2.879, 3.962191], [2.879, 2.879, 11.886573], [2.879, 2.879, 19.810955], [2.879104, 5.756971, 1.981096], [2.879104, 5.756971, 9.905478], [2.879104, 5.756971, 17.82986], [5.757896, 2.877971, 1.981096], [5.757896, 2.877971, 9.905478], [5.757896, 2.877971, 17.82986], [2.878896, 0.001029, 5.943287], [2.878896, 0.001029, 13.867669], [0.000104, 2.880029, 5.943287], [0.000104, 2.880029, 13.867669], [0.000104, 2.880029, 21.792051], [1.168202, 1.712407, 23.37796], [1.168202, 1.712407, 31.498242], [1.168202, 1.712407, 39.618524], [4.057581, 1.179602, 24.116423], [4.057581, 1.179602, 32.236705], [4.057581, 1.179602, 40.356987], [4.057581, 1.179602, 0.294302], [1.700419, 4.578398, 23.527819], [1.700419, 4.578398, 31.648101], [1.700419, 4.578398, 39.768383], [4.589798, 4.045593, 24.266282], [4.589798, 4.045593, 32.386564], [4.589798, 4.045593, 40.506846], [4.589798, 4.045593, 0.444161], [0.44851, 0.277923, 25.852191], [0.44851, 0.277923, 33.972473], [0.44851, 0.277923, 42.092755], [2.320734, 2.932014, 25.852191], [2.320734, 2.932014, 33.972473], [2.320734, 2.932014, 42.092755], [1.168202, 1.712407, 28.326423], [1.168202, 1.712407, 36.446705], [1.168202, 1.712407, 44.566987], [4.057581, 1.179602, 27.58796], [4.057581, 1.179602, 35.708242], [4.057581, 1.179602, 43.828524], [1.700419, 4.578398, 28.176564], [1.700419, 4.578398, 36.296846], [1.700419, 4.578398, 44.417128], [4.589798, 4.045593, 27.438101], [4.589798, 4.045593, 35.558383], [4.589798, 4.045593, 43.678665], [5.30949, 5.480077, 21.79205], [5.30949, 5.480077, 29.912332], [5.30949, 5.480077, 38.032614], [5.30949, 5.480077, 46.152896], [3.437266, 2.825986, 29.912332], [3.437266, 2.825986, 38.032614], [3.437266, 2.825986, 46.152896], [0.0, 0.0, 23.822121], [0.0, 0.0, 31.942403], [0.0, 0.0, 40.062685], [2.879, 2.879, 23.822121], [2.879, 2.879, 31.942403], [2.879, 2.879, 40.062685], [2.879, 2.879, 0.0], [0.0, 0.0, 27.882262], [0.0, 0.0, 36.002544], [0.0, 0.0, 44.122826], [2.879, 2.879, 27.882262], [2.879, 2.879, 36.002544], [2.879, 2.879, 44.122826], [2.913647, 5.552636, 25.852191], [2.913647, 5.552636, 33.972473], [2.913647, 5.552636, 42.092755], [5.724666, 2.663986, 25.852191], [5.724666, 2.663986, 33.972473], [5.724666, 2.663986, 42.092755], [2.844353, 0.205364, 21.79205], [2.844353, 0.205364, 29.912332], [2.844353, 0.205364, 38.032614], [2.844353, 0.205364, 46.152896], [0.033334, 3.094014, 29.912332], [0.033334, 3.094014, 38.032614], [0.033334, 3.094014, 46.152896]]}, "structure_after_relaxing_A": {"symbols": ["O", "O", "O", "O", "O", "O", "O", "O", "O", "O", "O", "O", "O", "O", "O", "O", "O", "O", "O", "O", "O", "O", "O", "O", "O", "O", "O", "O", "O", "O", "O", "O", "O", "Ta", "Ta", "Ta", "Ta", "Ta", "Ta", "Ta", "Ta", "Ta", "Ta", "Ta", "K", "K", "K", "K", "K", "K", "K", "K", "K", "K", "K", "O", "O", "O", "O", "O", "O", "O", "O", "O", "O", "O", "O", "O", "O", "O", "O", "O", "O", "O", "O", "O", "O", "O", "O", "O", "O", "O", "O", "O", "O", "O", "O", "O", "O", "O", "O", "O", "O", "O", "Zr", "Zr", "Zr", "Zr", "Zr", "Zr", "Zr", "Zr", "Zr", "Zr", "Zr", "Zr", "Zr", "Sr", "Sr", "Sr", "Ca", "Ca", "Ca", "Sr", "Sr", "Sr", "Sr", "Ca", "Ca", "Ca"], "cell": [[5.758, 0.0, 0.0], [0.0, 5.758, 0.0], [0.0, 0.0, 48.182967]], "positions": [[1.297668, 1.46957, 47.821895], [1.439223, 1.439776, 7.92392], [1.410135, 1.427742, 15.83252], [4.318223, 1.439224, 7.924845], [4.295291, 1.461699, 15.855011], [1.443869, 4.398977, 47.885802], [1.439777, 4.318776, 7.92392], [1.4157, 4.339498, 15.833057], [4.318777, 4.318224, 7.924845], [4.288852, 4.305277, 15.858051], [0.121133, 5.774544, 1.955061], [0.000833, 5.757464, 9.905478], [0.013328, 5.744772, 17.819714], [2.825574, 2.841576, 2.032171], [2.878167, 2.878464, 9.905478], [2.80827, 2.860911, 17.815716], [1.457375, 1.444355, 4.010239], [1.439223, 1.439776, 11.887036], [1.435738, 1.404673, 19.893862], [4.349715, 1.407208, 3.945665], [4.318223, 1.439224, 11.886111], [4.31332, 1.429296, 19.739522], [1.458011, 4.297781, 3.990937], [1.439777, 4.318776, 11.887036], [1.477127, 4.34763, 19.88377], [4.350429, 4.3366, 3.931097], [4.318777, 4.318224, 11.886111], [4.282901, 4.336299, 19.732987], [5.761743, -0.008303, 5.941378], [5.757167, 0.000536, 13.867669], [2.917995, 2.878033, 5.957617], [2.879833, 2.879536, 13.867669], [3.034138, 2.824123, 21.713584], [-0.051166, 0.01117, -0.021659], [0.0, 0.0, 7.924382], [0.127918, 0.009898, 15.842075], [2.879, 2.879, 7.924382], [3.001231, 2.888355, 15.844479], [-0.117355, -0.005662, 3.965823], [0.0, 0.0, 11.886573], [-0.016825, 0.134544, 19.804899], [2.736015, 2.869914, 3.96609], [2.879, 2.879, 11.886573], [2.897093, 3.030002, 19.802121], [2.848052, 5.751312, 2.005487], [2.879104, 5.756971, 9.905478], [2.905505, 5.804163, 17.790248], [5.70483, 2.866846, 2.004469], [5.757896, 2.877971, 9.905478], [5.797587, 2.921574, 17.810807], [2.851623, -0.004136, 5.959351], [2.878896, 0.001029, 13.867669], [-0.039657, 2.876247, 5.957949], [0.000104, 2.880029, 13.867669], [0.006901, 2.949455, 21.804368], [1.283231, 1.617395, 23.63132], [1.168202, 1.712407, 31.498242], [1.167003, 1.713239, 39.607968], [4.128995, 1.206413, 24.025614], [4.057581, 1.179602, 32.236705], [4.051698, 1.181988, 40.348964], [4.275071, 1.305538, -0.022276], [1.786983, 4.618565, 23.599542], [1.700419, 4.578398, 31.648101], [1.695717, 4.582128, 39.773631], [4.598133, 4.060324, 24.264568], [4.589798, 4.045593, 32.386564], [4.584799, 4.05193, 40.514864], [4.426093, 4.271405, 0.080903], [0.422828, 0.234754, 25.882278], [0.44851, 0.277923, 33.972473], [0.431795, 0.304228, 42.091001], [2.35126, 2.95163, 25.879725], [2.320734, 2.932014, 33.972473], [2.312874, 2.918979, 42.080776], [1.182068, 1.703216, 28.328455], [1.168202, 1.712407, 36.446705], [1.108223, 1.766034, 44.566029], [4.062184, 1.172076, 27.600177], [4.057581, 1.179602, 35.708242], [4.025086, 1.171436, 43.869751], [1.705852, 4.569226, 28.207485], [1.700419, 4.578398, 36.296846], [1.729026, 4.634513, 44.338716], [4.613103, 4.026225, 27.459477], [4.589798, 4.045593, 35.558383], [4.58431, 4.052832, 43.710386], [5.531674, 5.705124, 21.721894], [5.302592, 5.475163, 29.92462], [5.30949, 5.480077, 38.032614], [5.423285, 5.541212, 46.168107], [3.450552, 2.820266, 29.924236], [3.437266, 2.825986, 38.032614], [3.33242, 2.891968, 46.126787], [0.054814, -0.039228, 23.865601], [0.0, 0.0, 31.942403], [-0.004221, 0.009345, 40.056369], [2.864048, 2.870163, 23.875904], [2.879, 2.879, 31.942403], [2.877366, 2.882066, 40.055021], [2.867026, 2.911203, -0.032458], [0.004507, -0.00779, 27.904916], [0.0, 0.0, 36.002544], [0.005282, 0.004796, 44.10724], [2.900297, 2.886787, 27.903902], [2.879, 2.879, 36.002544], [2.837207, 2.869992, 44.106857], [2.930097, 5.585458, 25.829688], [2.913647, 5.552636, 33.972473], [2.909748, 5.555289, 42.092702], [5.754445, 2.643004, 25.84292], [5.724666, 2.663986, 33.972473], [5.715433, 2.682565, 42.107015], [2.880841, 0.174741, 21.798165], [2.846959, 0.210758, 29.919318], [2.844353, 0.205364, 38.032614], [2.862712, 0.114339, 46.171624], [0.044829, 3.094195, 29.905659], [0.033334, 3.094014, 38.032614], [-0.054939, 3.045505, 46.232344]]}}, "run_times": ["r²SCAN relaxation of a strained layer in the DFT code, 4 runs (20 atoms): 22 to 74 s each on 16 vCPUs (Intel Xeon).", "r²SCAN bands and permittivity of a strained layer in the DFT code, 2 runs (20 atoms): 66 to 134 s each on 16 vCPUs (Intel Xeon).", "r²SCAN, HSE06, dielectric-dependent hybrid and spin–orbit levels of a strained layer in the DFT code, 2 runs (20 atoms): 143 to 181 s each on 16 vCPUs (Intel Xeon).", "r²SCAN relaxation of the superlattice (120 atoms): 233 s on 16 vCPUs (Intel Xeon)."]}